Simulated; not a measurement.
{"step": "AlH(N(CH3)2)* → Al(N(CH3)2)* + H*", "face": "NiAl(110)", "about": "Part of a network of reactions for the thermal atomic layer deposition of NiAl on itself. The slab was cut from the crystal at rev-vdW-DF2's lattice (a = 2.881 Å), and is 6.2 Å thick, with its lowest 50% of atoms held and Al and Ni outermost. In rev-vdW-DF2 it had the lowest surface energy of 8 endings of 5 low-index faces that aren't polar, each in its smallest cell, at chemical potentials midway between those of the film's equilibria with its two neighbouring solids. In rev-vdW-DF2's tests of this slab with Cl, CO and an adatom, a finer k-mesh than the energies' moved an energy of adsorption by up to 0.02 eV (1.2%), a wider cell (where the site was the same) by 0.01 eV (1.1%), and more held layers by 0.04 eV (2.9%), where the percentages are of those energies' mean size.", "method": "Plane-wave PAW DFT in our DFT code. rev-vdW-DF2 made the structures and vibrations, from starts that learned potentials proposed, and r²SCAN+rVV10, optB88-vdW and RPBE are single points on those structures. optB88-vdW is close kin to rev-vdW-DF2, so their agreement shows little, and RPBE has no dispersion, so it binds large fragments too weakly. A star marks what is adsorbed. Each fragment is alone in its cell on a clean face, where a film that grows is crowded and rough. Energies are electronic, with no zero-point energy unless they say so. The slab is Al32Ni32, with its lowest 32 atoms held, in a cell of 0.94 nm² by 25 Å, with a dipole correction. Its k-mesh is 2×2 shifted for structures and 3×3 for energies, which are extrapolated from a Gaussian smearing of 0.2 eV. Each energy had a search for lower electronic states. rev-vdW-DF2's also tested for a magnet, and the other methods have spin only where it found one. Wavenumbers are with the slab held still, so by the reduced mass the stretch of a bond to one of its atoms is too low, by up to about half where that atom is much the lighter. Reactants and products are each at their lowest found, and apart, from runs that aren't among those timed here. Atoms count as bonded within 1.22 times the sum of their covalent radii plus 0.1 Å, and hollows of different stacking aren't told apart.", "search": "The learned potential PET-MAD began 18 scans and 40 guesses with the bonds half made, and refined the lowest, which it also tried at 24 other places. Another learned potential climbed from 32 copies of the lowest tops. DFT tried 2 of the lowest paths, and a lower one may exist. Moves between sites and conformers are taken to be faster than the step. One calculator jumped between all these structures, which is the likely cause of any warning on its trajectory's energy.", "known_errors": ["Against 15 barriers of small molecules on Ru, Rh, Ir and NiAl, derived from measurements (three are those of functionals that match molecular beams, one of them RPBE), the mean absolute error was 0.41 eV (46% of the mean size) in rev-vdW-DF2, 0.50 (55%) in r²SCAN+rVV10, 0.35 (39%) in optB88-vdW and 0.16 (18%) in RPBE. On average rev-vdW-DF2 put the 7 from the gas 0.56 eV (77%) too low, the 5 splittings on the surface 0.29 eV (31%) too low and the 3 recombinations 0.28 eV (22%) too high. In rev-vdW-DF2, 29 differences between them of over 0.2 eV (0.87 on average) were 58% off, and 86% had the right sign. So rev-vdW-DF2 missed our pass mark (0.2 eV and 25%, with differences under 50% off and 85% right in sign). RPBE met it. Trends between faces are barely tested. No measured case had a halogen, a precursor or a large ligand, or was on Mo or a silicide.", "In all 26 whole reactions that were checked against tabulated enthalpies (of metal halides, carbonyls and RuO₄), all four methods put the way from the gaseous precursor to the film too far uphill, by a mean 1.6 to 1.9 eV a molecule (47% to 57% of the mean size). Their spread doesn't show this error, and how it's shared among the steps is unknown.", "A random 162 steps were searched again on PET-MAD alone, about three times as hard and from another seed. In rev-vdW-DF2 its top was over 0.1 eV lower (about 14% of a typical barrier) in 24, and that much higher in 11. Only 10 of the lower ones were converged saddles that lead to the products, and those were at most 0.5 eV lower.", "As a test of the program alone, VASP made r²SCAN+rVV10 single points on the same structures for 1099 steps of smaller fragments without spin. Its barriers differed from our DFT code's by a mean 0.004 eV (0.6% of their mean size), and by at most 0.03."], "outcome": "The top is a saddle that was converged on DFT's forces, with a negative curvature along its mode. DFT relaxations from its two sides gave the structures before and after it. Those could stop at 0.05 eV/Å, so either may be a shelf and no true minimum.", "top_above_the_reactants_eV": {"rev-vdW-DF2": 0.31, "r²SCAN+rVV10": 0.21, "optB88-vdW": 0.41, "RPBE": -0.04, "range": "0.45 eV, 186% of their mean size (0.20 eV without RPBE)"}, "reaction_energy_eV": {"rev-vdW-DF2": 0.09, "r²SCAN+rVV10": -0.06, "optB88-vdW": 0.19, "RPBE": -0.27, "range": "0.46 eV, 302% of their mean size (0.25 eV without RPBE)", "signs": "differ"}, "rates": {"about": "By transition-state theory, at kT/h over the highest in free energy of the top and the two sides, with no tunnelling, diffusion or count of equivalent paths. Where two fragments meet, a constant is per site, and is to be multiplied by both coverages. The adsorbate's atoms vibrate harmonically on a rigid slab, with imaginary modes and those under 50 cm⁻¹ raised to that, which understates the entropy of what is loosely bound.", "°C": [200, 300, 400], "forward": {"rev-vdW-DF2_zero_point_change_to_the_top_eV": -0.06, "rev-vdW-DF2_prefactor_over_the_top_at_300_°C_per_s": "1.0e+14", "log10_rate_constant_per_s": {"rev-vdW-DF2": [11.2, 11.7, 12.1], "r²SCAN+rVV10": [12.3, 12.7, 12.9], "optB88-vdW": [10.2, 10.9, 11.5], "RPBE": [13.0, 13.1, 13.1], "range": [2.8, 2.2, 1.6], "range_without_RPBE": [2.1, 1.8, 1.4]}}, "backward": {"rev-vdW-DF2_zero_point_change_to_the_top_eV": -0.03, "rev-vdW-DF2_prefactor_over_the_top_at_300_°C_per_s": "9.0e+12", "log10_rate_constant_per_s": {"rev-vdW-DF2": [10.8, 11.2, 11.5], "r²SCAN+rVV10": [10.3, 10.9, 11.2], "optB88-vdW": [10.9, 11.3, 11.6], "RPBE": [8.8, 9.4, 9.9], "range": [2.1, 1.9, 1.7], "range_without_RPBE": [0.6, 0.4, 0.4]}}}, "in_rev-vdW-DF2": {"apart": {"AlH(N(CH3)2)*": "Al to 2 Al and 2 Ni; N to 1 Al", "Al(N(CH3)2)*": "Al to 2 Al and 2 Ni", "H*": "H to 1 Al and 2 Ni"}, "along_the_path": {"before": {"eV_against_the_top_on_the_structures_mesh": -0.11, "parting_Al1–H11_Å": 1.86, "bonded": "Al to 2 Al and 2 Ni; H to 1 Ni"}, "top": {"eV_against_the_top_on_the_structures_mesh": 0.0, "parting_Al1–H11_Å": 2.53, "bonded": "Al to 2 Al and 2 Ni; H to 1 Ni"}, "after": {"eV_against_the_top_on_the_structures_mesh": -0.13, "parting_Al1–H11_Å": 3.12, "bonded": "Al to 2 Al and 2 Ni; H to 2 Ni"}}, "at_the_top": {"bonds_to_the_slab_Å": {"Al1–Ni(s)": [2.33, 2.37], "Al1–Al(s)": [2.78, 2.81], "H11–Ni(s)": [1.55]}, "own_bonds_Å": {"Al1–N6": 1.78, "C2–N6": 1.45, "N6–C7": 1.45}, "bader_charge_e": 0.5, "bader_charges_e": {"Al1": 1.61, "C2": 0.35, "N6": -1.42, "C7": 0.35}, "work_function_eV": {"clean": 4.89, "with_it": 4.22}, "d_band_centre_of_the_bonded_atoms_when_clean_eV": -1.53, "largest_move_of_a_slab_atom_Å": 0.17, "wavenumbers_cm-1": "338i 26 44 55 132 135 171 185 229 253 280 376 432 652 977 1053 1073 1119 1155 1260 1397 1420 1421 1429 1447 1468 1607 2872 2876 2903 2913 2984 2993", "structure_Å": "Al1 0.00 0.00 1.77; C2 0.86 0.84 4.34; H3 1.38 1.57 3.69; H4 0.23 1.41 5.04; H5 1.63 0.31 4.93; N6 0.07 -0.08 3.55; C7 -0.63 -1.06 4.35; H8 0.07 -1.67 4.95; H9 -1.33 -0.57 5.06; H10 -1.22 -1.75 3.72; H11 -0.96 -2.26 1.18; Al(s) -1.77 1.16 -0.04; Al(s) 1.71 -1.27 -0.07; Ni(s) -0.89 -1.28 -0.02; Ni(s) 0.79 1.11 -0.12"}}, "notes": ["In RPBE the top lies below the reactants or the products, so the barrier is only the rise to the higher of those."], "run_times": ["a search for a fragment's poses with the learned potential PET-MAD (75 atoms): 457 s on 16 vCPUs (AMD EPYC).", "a search for a step's saddles with the learned potential PET-MAD (75 atoms): 500 s on 16 vCPUs (AMD EPYC).", "rev-vdW-DF2 search for a saddle and its ends in our DFT code, with the learned potential PET-MAD choosing the steps (75 atoms): 608 s on 16 vCPUs (AMD EPYC).", "rev-vdW-DF2 relaxation of a slab in our DFT code (64 atoms): 23 s on 16 vCPUs (AMD EPYC).", "rev-vdW-DF2 single point on a slab in our DFT code, with a search for lower electronic states, 3 runs (64 to 75 atoms): 12 to 263 s each on 16 vCPUs (AMD EPYC).", "r²SCAN+rVV10 single point on a slab in our DFT code, with a search for lower electronic states, 2 runs (64 to 75 atoms): 68 to 148 s each on 16 vCPUs (AMD EPYC).", "optB88-vdW single point on a slab in our DFT code, with a search for lower electronic states, 2 runs (64 to 75 atoms): 25 to 57 s each on 16 vCPUs (AMD EPYC).", "RPBE single point on a slab in our DFT code, with a search for lower electronic states, 2 runs (64 to 75 atoms): 17 to 53 s each on 16 vCPUs (AMD EPYC).", "searches for saddles and their ends with a learned potential, and not DFT (75 atoms): 7 s on one shared H100.", "rev-vdW-DF2 force constants of an adsorbate by finite differences in our DFT code, 2 runs (75 atoms): 427 to 600 s each on 16 vCPUs (AMD EPYC)."]}